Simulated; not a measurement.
{"formula": "Ta5GeB2", "space_group": "I4/mcm", "property": "relaxed structure and formation energy", "method": {"name": "r²SCAN", "program": "dft", "known_error": "On alloys and other crystals with few anions or none in our tests, it missed measured formation enthalpies by 0.05 eV per atom and volumes by 1.5% on average. Its competing phases and elements may have used one too. Put on one zero, their energies agreed within 0.13 meV per atom in nine of ten, but about one magnetic run in fifty ended in another state."}, "notes": ["A learned potential took the relaxation's first steps, and DFT finished it. No distortion of lower symmetry was looked for, except any that an order of spins or orbitals brings, so the crystal may be unstable against one.", "The values with spin–orbit coupling rest on a further run, with no atom moved. All the others leave it out.", "The hull is built from a list of measured and predicted phases of these elements, in the same method. Most of those were relaxed by a learned potential and then loosely by DFT, which in a few left the potential's cell as it was.", "In our tests the cohesive energies of 22 transition metals missed by 0.4 eV per atom on average, and a compound carries its elements' errors in proportion.", "The states at the Fermi level are averaged over about 0.1 eV.", "A label such as Ta1 counts that element's sites, in the structure's order.", "The formation energy is relative to bcc Ta, diamond Ge and α-rhombohedral B.", "Our list of phases has no other structure of this formula, so none was compared."], "values": {"formation_energy_eV_per_atom": -0.659, "energy_above_hull_meV_per_atom": 0, "cohesive_energy_eV_per_atom": 7.66, "band_gap_eV": 0.0, "states_at_fermi_level_per_eV_per_atom": 0.3, "unenhanced_sommerfeld_coefficient_mJ_per_K2_per_mol_of_atoms": 0.72, "density_g_per_cm3": 14.64, "volume_Å3_per_atom": 14.17, "magnetic_order": "none", "formation_energy_with_spin_orbit_eV_per_atom": -0.668, "band_gap_with_spin_orbit_eV": 0.0, "states_at_fermi_level_with_spin_orbit_per_eV_per_atom": 0.32, "dimensions_of_bonding": 3, "is_polar": false, "nearest_neighbours_Å": {"B–B": 2.11, "Ta–B": 2.41, "Ta–Ge": 2.67}, "neighbours": {"Ta1": "4 B at 2.49 Å, 8 Ta at 2.82 Å and 2 Ge at 2.90 Å", "Ta2": "3 B (2 at 2.41 and 1 at 2.48 Å), 2 Ge at 2.67 Å and 11 Ta at 2.82 to 3.34 Å", "Ge": "10 Ta (8 at 2.67 and 2 at 2.90 Å)", "B": "1 B at 2.11 Å and 8 Ta (4 at 2.41, 2 at 2.48 and 2 at 2.49 Å)"}, "lowest_mixture_of_other_formulas": [{"formula": "Ta4GeB", "space_group": "P4/mcc", "share_of_atoms": 0.75, "formation_energy_eV_per_atom": -0.524, "structure_is_from": "Alexandria"}, {"formula": "TaB", "space_group": "Cmcm", "share_of_atoms": 0.25, "formation_energy_eV_per_atom": -0.884, "structure_is_from": "the Materials Project"}], "energy_above_that_mixture_meV_per_atom": -45}, "structure": {"cell": {"a": 6.248, "c": 11.614}, "sites": [["Ta", "4c", 0, 0, 0], ["Ta", "16l", 0.166, 0.666, 0.1373], ["Ge", "4a", 0, 0, 0.25], ["B", "8h", 0.3803, 0.8803, 0]], "relaxed_in": "r²SCAN", "before_relaxation": {"source": "a calculated one from the Materials Project", "space_group": "I4/mcm", "cell": {"a": 6.253, "c": 11.619}, "sites": [["Ta", "4c", 0, 0, 0], ["Ta", "16l", 0.1658, 0.6658, 0.1373], ["Ge", "4a", 0, 0, 0.25], ["B", "8h", 0.3803, 0.8803, 0]]}}, "notes_on_the_results": {"notes": ["The relaxed crystal is itself among the listed phases, one from the Materials Project, and the Materials Project or the COD lists a sample in its space group.", "No lower state came from starting with parallel spins."]}, "run_times": {"relaxation_and_ground_state": ["r²SCAN single point, 5 runs (16 atoms): from 8 s (147 k-points, light settings) to 18 s (432 k-points) on 4 vCPUs (AMD EPYC), summing to 60 s.", "r²SCAN relaxation (16 atoms, 200 k-points, 5 steps): 8 s on 16 vCPUs (AMD EPYC).", "r²SCAN single point with band energies (16 atoms, 200 k-points, bands at 112 k-points): 10 s on 16 vCPUs (AMD EPYC).", "r²SCAN single point with density of states (16 atoms, 75 k-points, 600-point k-mesh for the density of states): 8 s on 16 vCPUs (AMD EPYC).", "r²SCAN+SOC single point with density of states (16 atoms, 75 k-points, 600-point k-mesh for the density of states): 17 s on 16 vCPUs (AMD EPYC).", "Together these used 15 vCPU-minutes."]}}